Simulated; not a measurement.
{"formula": "K3Bi2ScTe6", "space_group": "C2/m", "property": "spin–orbit splittings at the band edges", "method": {"name": "r²SCAN with spin–orbit coupling", "program": "dft", "known_error": "In our tests on 11 semiconductors with no atom heavier than tellurium, r²SCAN's split-off energies were typically 5% under the measured ones (in Carrier and Wei, arXiv:cond-mat/0403409), while its gaps are usually too narrow, and its spin splittings have had only one test against measurement (Sakano et al., arXiv:1205.3005)."}, "notes": ["The bands, and so the gap, were made self-consistent with spin–orbit coupling, with no atom moved.", "The crystal has an inversion, which with time reversal keeps every level twofold, so no band's spins are split.", "Coordinates of k are in the reciprocal axes of the conventional cell.", "The remaining notes are on the crystal's structure and ground state.", "Without spin–orbit coupling, the gap in r²SCAN+rVV10 of a compound of Pb, Bi or Po can be far wider than the real one, as it is in PbTe and Bi₂Te₃.", "With spin–orbit coupling a gap in r²SCAN+rVV10 is usually too narrow, so it needn't be nearer the real one than the gap without."], "structure": {"cell": {"a": 7.733, "b": 13.391, "c": 8.5, "beta": 107.66}, "sites": [["K", "2a", 0, 0, 0], ["K", "4g", 0, 0.3263, 0], ["Bi", "4h", 0, 0.1656, 0.5], ["Sc", "2d", 0, 0.5, 0.5], ["Te", "4i", 0.2536, 0, 0.7108], ["Te", "8j", 0.2276, 0.3414, 0.7079]], "relaxed_in": "r²SCAN+rVV10", "starting_structure": "a calculated one from the Alexandria database"}, "values": {"r²SCAN_gap_without_the_coupling_eV": 1.93, "r²SCAN_gap_with_the_coupling_eV": 1.2, "valence_top_at": "near k = (0, 0.83, 0)", "conduction_bottom_at": "zone-boundary point k = (0, 0, 0.5)", "valence_spin_splitting_meV": 0, "valence_spin_splitting_coefficient_α_eV_Å": 0, "conduction_spin_splitting_meV": 0, "conduction_spin_splitting_coefficient_α_eV_Å": 0}, "ground_state": {"method": "r²SCAN+rVV10", "program": "dft", "energy_above_hull_meV_per_atom": 3, "magnetic_order": "none"}, "notes_on_the_results": {"notes": ["Without the coupling, the conduction edge at the zone-boundary point k = (0, 0, 0.5) has three levels within 433 meV. With it, the second pair of levels there lies 813 meV higher than the first, and the third 1.12 eV higher. The closest fit to one threefold level has a split-off energy of 892 meV. That doesn't count as a value, since levels so far apart may be unrelated, and fit by chance.", "Without the coupling, the valence edge isn't a threefold level that lies clear of the other bands, so it gets no split-off energy."]}, "run_times": {"this_property": ["r²SCAN single point, 2 runs (12 atoms): 7 s (3×3×3 k-mesh) and 18 s (100 k-points) on 4 vCPUs (Intel Xeon).", "r²SCAN single point with band energies, 2 runs (12 atoms, 3×3×3 k-mesh): 10 s (bands at 53 k-points) and 13 s (bands at 81 k-points) on 16 vCPUs (Intel Xeon).", "r²SCAN+SOC single point with band energies (12 atoms, 3×3×3 k-mesh, with a search for the band edges over many further k-points): 23 s on 16 vCPUs (Intel Xeon).", "Together these used 14 vCPU-minutes."]}}